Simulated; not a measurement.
{"formula": "Hf4ZrTi3", "space_group": "Pmm2", "property": "Bader charges", "method": {"name": "r²SCAN, with Bader's analysis of the density", "program": "our DFT code", "known_error": "In our tests on over 100 crystals, our DFT code's and VASP's mean charges of an element differed by 0.01 e in the median, and by about 0.3 e at most, in perchlorates, where our DFT code's match a calculation with all the electrons."}, "notes": ["Sites are numbered by element in the order of the structure's list, and are given only where an element's atoms differ by 0.05 e or more.", "A Bader charge is not an oxidation state: in a salt it's usually smaller, and in an alloy it also counts how the atoms share the space.", "Our own script averages the atoms' charges, and gives any maximum of the density on a bond between two like atoms of a non-metal or metalloid to those atoms.", "Electrons between the atoms, as in an electride, count as an atom's unless the density has a maximum there.", "The values leave out spin–orbit coupling."], "caution": "The crystal's structure or ground state is in some doubt; see the notes after the results.", "structure": {"cell": {"a": 3.049, "b": 4.748, "c": 11.366}, "sites": [["Hf", "1a", 0, 0, 0], ["Hf", "1b", 0, 0.5, 0.3423], ["Hf", "1c", 0.5, 0, 0.4853], ["Hf", "1d", 0.5, 0.5, 0.8548], ["Zr", "1a", 0, 0, 0.7324], ["Ti", "1b", 0, 0.5, 0.6021], ["Ti", "1c", 0.5, 0, 0.2318], ["Ti", "1d", 0.5, 0.5, 0.1092]], "relaxed_in": "r²SCAN", "starting_structure": "a calculated one from the Alexandria database"}, "values": {"mean_charges_e": {"Hf": 0.11, "Zr": -0.33, "Ti": -0.03}, "charges_of_unlike_sites_e": {"Hf1": 0.14, "Hf2": 0.1, "Hf3": 0.07, "Hf4": 0.12, "Ti1": 0.06, "Ti2": -0.09, "Ti3": -0.08}, "mean_basin_volumes_Å3": {"Hf": 21.8, "Zr": 23.1, "Ti": 18.1}}, "ground_state": {"method": "r²SCAN", "program": "our DFT code", "energy_above_hull_meV_per_atom": 49, "magnetic_order": "ferromagnetic", "kind_of_order_is_decided_in_this_method": false}, "repeats": [{"of": "Bader's analysis", "report": ["The program critic2 divided VASP's r²SCAN density of our DFT code's structure among the atoms by Bader's method.", "Bader charges, in e, as each element's mean: Hf +0.06, Zr −0.33 and Ti +0.03.", "Where an element's atoms differ, their charges by site are: Hf1 +0.07, Hf2 +0.04, Hf3 +0.04, Hf4 +0.09, Ti1 +0.12, Ti2 −0.02 and Ti3 −0.01."]}], "notes_on_the_results": {"notes": ["The remaining notes are on the crystal's structure and ground state.", "The magnetic order is undecided, since the lowest states are too close to rank with confidence. DFT often gives a metal weak moments that the real one lacks, so this one's may not be real."]}, "run_times": {"this_property": ["Our DFT code, r²SCAN single point with Bader charges (8 atoms, 576 k-points, spin-polarised): 2.0 min on 16 vCPUs (AMD EPYC)."]}}